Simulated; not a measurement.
{"title": "Cu dissolved in WSi₂", "series": ["Cu in silicides, between the sites", "Cu in silicides, on a metal's site", "Cu in silicides, on a non-metal's site", "Guests in WSi₂, between the sites", "Guests in WSi₂, on the Si site", "Guests in WSi₂, on the W site"], "method": "Plane-wave PAW DFT in our DFT code, in a neutral periodic cell of the ideal crystal, of fixed size, at 0 K, with no zero-point energy or spin–orbit coupling. The learned potential PET-OMat-S 1.0 proposed starting structures, and gives none of the values. r²SCAN relaxed them with quicker settings: a 2×2×2 k-mesh, a smearing of 0.2 eV, coarser grids, larger cores for a host's late metals, and plane waves that fade out around 390 eV. r²SCAN's energies are single points at those structures, on a 5×5×5 mesh (interpolated from a coarser one) with that cutoff at 450 eV and a search for lower electronic and magnetic states, and are extrapolated from a smearing of 0.1 eV to none. PBEsol, RPBE and optB86b-vdW gave single points on the coarse mesh, with spin only where r²SCAN has moments and with those structures stretched to each one's own lattice, and take r²SCAN's correction for the mesh.", "definitions": "A solution energy is that of putting one guest atom in the crystal, and is positive where that costs energy. The guest comes from face-centred cubic Cu. A removed host atom goes to a reservoir at either of two limits. Each is where the host meets that pure element (body-centred cubic W; diamond-cubic Si) or, if that comes first, where the other element's vacancies cost nothing. Each method has its own limits, which are named as in r²SCAN. These are outer bounds, which ignore antisites, the host's other compounds and any that the guest would form. A relaxation volume is by how much the defect would swell the crystal at a fixed shape (which the bulk modulus also assumes), from the cell's pressure. The strain energy is roughly what that swelling would take off the solution energy, and hasn't been taken off. A route's highest saddle includes the making of any vacancy, and so is its activation energy in equilibrium, along its easiest direction. Routes and sites that aren't listed aren't compared, and may be lower.", "known_errors": "These solution energies haven't been checked against measurements. Interstitials' barriers in compounds haven't been checked against measurements. In compounds, activation energies were on average 51% off the measured ones, and 9 of 10 were too high. That misses our mark for the values. In tests, a final mesh 1.6 times as dense moved 9 solution energies by 0.03 eV on average (0.9% of their size, and 0.06 eV at most). Cells of twice the size moved 15 solution energies by 0.05 eV on average (1.4% of their size, and 0.19 eV at most). VASP in our DFT code's place moved 9 solution energies by 0.01 eV on average (0.3% of their size, and 0.03 eV at most).", "doubts": ["Some of these results are doubtful; see the notes after them."], "host": {"name": "WSi₂", "structure": "tetragonal MoSi₂ type", "space_group": "I4/mmm (139)", "r²SCAN lattice constants, Å": [3.212, 3.212, 7.804], "r²SCAN bulk modulus, GPa": 234, "supercell": "192 sites, at least 15.03 Å from their images", "formation energy, eV per atom": {"r²SCAN": -0.31, "PBEsol": -0.45, "RPBE": -0.3, "optB86b-vdW": -0.31}, "r²SCAN mean Bader charges, e": {"W": 0.09, "Si": -0.05}, "r²SCAN chemical potentials, in eV from the pure elements'": {"W-rich": {"W": 0.0, "Si": -0.47}, "Si-rich": {"W": -0.93, "Si": 0.0}}}, "sites": {"on the W site": {"solution energy, eV": {"against pure W": {"r²SCAN": 3.11, "PBEsol": 2.88, "RPBE": 2.72, "optB86b-vdW": 2.79}, "W-rich": {"r²SCAN": 3.11, "PBEsol": 2.88, "RPBE": 2.72, "optB86b-vdW": 2.79}, "Si-rich": {"r²SCAN": 2.17, "PBEsol": 1.54, "RPBE": 1.81, "optB86b-vdW": 1.87}}, "agreement": "r²SCAN, PBEsol, RPBE and optB86b-vdW put its value against pure W from 2.72 to 3.11 eV, a spread of 13% of r²SCAN's value.", "in r²SCAN": {"guest's nearest atoms' distances, Å": {"Si": [2.6, 2.6, 2.61, 2.61, 2.62, 2.62, 2.63, 2.63, 2.64, 2.64], "W": [3.2, 3.2, 3.22, 3.23]}, "guest's Bader charge, e": 0.07, "guest's Bader volume, Å³": 11.3, "guest's moment, μB": 0.0, "relaxation volume, Å³": 0.5, "those distances in the perfect crystal, Å": {"Si": [2.61, 2.61, 2.61, 2.61, 2.61, 2.61, 2.61, 2.61, 2.61, 2.61], "W": [3.21, 3.21, 3.21, 3.21]}, "guest's distance from the site, Å": 0.02, "largest move of a host atom, Å": 0.03, "strain energy of the fixed cell, eV": 0.0, "atoms around the guest (x y z from it, Å)": "Si -1.60 -1.61 1.28; Si -1.60 -1.61 -1.28; Si -1.60 1.63 1.27; Si -1.60 1.63 -1.28; Si 1.63 -1.60 1.27; Si 1.63 -1.60 -1.28; Si 1.63 1.62 1.27; Si 1.63 1.62 -1.27; Si 0.02 0.01 2.64; Si 0.02 0.01 -2.64; W -3.20 0.01 0.00; W 0.02 -3.20 0.00; W 0.02 3.22 0.00; W 3.23 0.01 0.00"}}, "on the Si site": {"solution energy, eV": {"against pure Si": {"PBEsol": 1.24, "RPBE": 1.01, "optB86b-vdW": 1.03}}, "in r²SCAN": {"guest's nearest atoms' distances, Å": {"Si": [2.5, 2.51, 2.51, 2.51, 2.51, 3.18, 3.18, 3.18, 3.18], "W": [2.66, 2.7, 2.7, 2.7, 2.7]}, "guest's Bader charge, e": -0.18, "guest's Bader volume, Å³": 11.0, "guest's moment, μB": 0.0, "relaxation volume, Å³": 0.7, "those distances in the perfect crystal, Å": {"Si": [2.58, 2.63, 2.63, 2.63, 2.63, 3.21, 3.21, 3.21, 3.21], "W": [2.61, 2.61, 2.61, 2.61, 2.61]}, "guest's distance from the site, Å": 0.03, "largest move of a host atom, Å": 0.11, "strain energy of the fixed cell, eV": 0.0, "atoms around the guest (x y z from it, Å)": "Si 0.00 0.00 2.50; Si 1.54 -1.54 -1.26; Si 1.54 1.54 -1.26; Si -1.54 -1.54 -1.26; Si -1.54 1.54 -1.26; W 0.00 0.00 -2.66; W -1.65 -1.65 1.35; W 1.65 -1.65 1.35; W -1.65 1.65 1.35; W 1.65 1.65 1.35; Si 0.00 -3.17 0.04; Si -3.17 0.00 0.04; Si 3.18 0.00 0.04; Si 0.00 3.18 0.04"}}, "added, as an interstitial": {"solution energy, eV": {"r²SCAN": 3.46, "PBEsol": 3.44, "RPBE": 3.47, "optB86b-vdW": 3.34}, "agreement": "r²SCAN, PBEsol, RPBE and optB86b-vdW put it from 3.34 to 3.47 eV, a spread of 4% of r²SCAN's value.", "in r²SCAN": {"form": "The guest lies off the sites, 1.74 Å from the nearest.", "guest's nearest atoms' distances, Å": {"Si": [2.09, 2.09, 2.09, 2.09], "W": [2.58, 2.58, 2.58, 2.58]}, "guest's Bader charge, e": -1.93, "guest's Bader volume, Å³": 13.9, "guest's moment, μB": 0.0, "relaxation volume, Å³": 16.5, "atoms around the guest (x y z from it, Å)": "Si 1.96 0.00 0.71; Si 0.00 1.96 -0.71; Si -1.96 0.00 0.71; Si 0.00 -1.96 -0.71; W 0.00 1.66 1.98; W 1.66 0.00 -1.98; W 0.00 -1.66 1.98; W -1.66 0.00 -1.98", "strain energy of the fixed cell, eV": 0.08}}}, "compared": {"W-rich": {"lowest of these sites": {"r²SCAN": "Si site", "PBEsol": "Si site", "RPBE": "Si site", "optB86b-vdW": "Si site"}, "each route's highest saddle over the guest on its lowest site, eV": {"as an interstitial": {"r²SCAN": 5.99, "PBEsol": 6.06, "RPBE": 5.85, "optB86b-vdW": 5.79}, "by W vacancies": {"r²SCAN": 12.45, "PBEsol": 12.02, "RPBE": 11.21, "optB86b-vdW": 11.38}, "by Si vacancies": {"r²SCAN": 2.77, "PBEsol": 2.72, "RPBE": 2.34, "optB86b-vdW": 2.52}}, "lowest of these routes": {"r²SCAN": "by Si vacancies", "PBEsol": "by Si vacancies", "RPBE": "by Si vacancies", "optB86b-vdW": "by Si vacancies"}}, "Si-rich": {"lowest of these sites": {"r²SCAN": "Si site", "PBEsol": "Si site", "RPBE": "Si site", "optB86b-vdW": "Si site"}, "each route's highest saddle over the guest on its lowest site, eV": {"as an interstitial": {"r²SCAN": 5.52, "PBEsol": 5.39, "RPBE": 5.4, "optB86b-vdW": 5.33}, "by W vacancies": {"r²SCAN": 10.12, "PBEsol": 8.67, "RPBE": 8.93, "optB86b-vdW": 9.08}, "by Si vacancies": {"r²SCAN": 3.24, "PBEsol": 3.39, "RPBE": 2.8, "optB86b-vdW": 2.98}}, "lowest of these routes": {"r²SCAN": "by Si vacancies", "PBEsol": "by Si vacancies", "RPBE": "by Si vacancies", "optB86b-vdW": "by Si vacancies"}}}, "notes_on_the_results": {"doubts": ["In r²SCAN the guest and a vacancy on the Si sites still repel by 0.56 eV when 4.51 Å apart. If that comes from the cell's size, that site's solution, binding and activation energies are off by up to as much.", "The route as an interstitial has doubts, which its own record lists.", "The route by W vacancies has doubts, which its own record lists.", "The route by Si vacancies has doubts, which its own record lists."]}, "run_times": ["r²SCAN relaxation of the perfect supercell, in our DFT code (192 atoms): 130 s on 16 vCPUs (AMD EPYC).", "r²SCAN single points at the full cutoff, on the fine mesh with a search for lower electronic states, and on the coarse mesh, in our DFT code, 6 runs (192 to 193 atoms): 738 to 894 s each on 32 vCPUs (AMD EPYC).", "single points in PBEsol, RPBE, optB86b-vdW, in our DFT code, 4 runs (192 to 193 atoms): 261 to 1,052 s each on 8 vCPUs (AMD EPYC).", "relaxations of a reference crystal or molecule in each functional, in our DFT code, 8 runs (1 to 8 atoms): 5 to 49 s each on 8 vCPUs (AMD EPYC).", "a search for single sites' forms with the learned potential PET-OMat-S 1.0, which only proposes structures, 2 runs (192 atoms): 55 to 73 s each on 4 vCPUs (Intel Xeon).", "r²SCAN relaxations of one site, in our DFT code, 2 runs (192 atoms): 140 to 143 s each on 8 vCPUs (AMD EPYC).", "a search for forms and paths with the learned potential PET-OMat-S 1.0, which only proposes structures (193 atoms): 486 s on 8 vCPUs (AMD EPYC).", "a stretch of the search for the lowest path, which is many r²SCAN relaxations and elastic bands, in our DFT code, 2 runs (193 atoms): 742 to 2,937 s each on 16 vCPUs (AMD EPYC)."]}